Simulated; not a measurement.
{"formula": "BaCoCm2O5", "space_group": "Immm", "property": "Bader charges", "method": {"name": "r²SCAN+U (U = 2.3 eV on Co), with Bader's analysis of the density", "program": "our DFT code", "known_error": "In our tests on over 100 crystals, our DFT code's and VASP's mean charges of an element differed by 0.01 e in the median, and by about 0.3 e at most, in perchlorates, where our DFT code's match a calculation with all the electrons."}, "notes": ["A Bader charge is not an oxidation state: in a salt it's usually smaller, and in an alloy it also counts how the atoms share the space.", "Our own script averages the atoms' charges, and gives any maximum of the density on a bond between two like atoms of a non-metal or metalloid to those atoms.", "The values leave out spin–orbit coupling.", "The remaining notes are on the crystal's structure and ground state.", "Nearly all the compounds of Cm from which the hull is built are copies of like elements' compounds, so a missing competing phase is likelier than usual.", "In our tests on oxides, the gap in r²SCAN with a U missed measured ones by 0.5 eV on average, and was about as often too wide as too narrow.", "r²SCAN+U can choose the wrong magnetic order, or give one to a crystal that really has none."], "structure": {"cell": {"a": 3.808, "b": 5.908, "c": 11.769}, "sites": [["Ba", "2a", 0, 0, 0], ["Co", "2c", 0.5, 0.5, 0], ["Cm", "4j", 0.5, 0, 0.2958], ["O", "2d", 0.5, 0, 0.5], ["O", "8l", 0, 0.2421, 0.3536]], "relaxed_in": "r²SCAN+U (U = 2.3 eV on Co)", "starting_structure": "a guess, made by putting other elements into another crystal's structure, with its cell estimated from like compounds, by learned potentials and a fit to DFT's volumes"}, "values": {"mean_charges_e": {"Ba": 1.55, "Co": 1.32, "Cm": 2.02, "O": -1.38}, "mean_basin_volumes_Å3": {"Ba": 23.8, "Co": 8.9, "Cm": 17.0, "O": 13.1}}, "ground_state": {"method": "r²SCAN+U", "program": "our DFT code", "energy_above_hull_meV_per_atom": 0, "magnetic_order": "antiferromagnetic"}, "run_times": {"this_property": ["Our DFT code, r²SCAN+U single point with Bader charges (18 atoms, 162 k-points, spin-polarised): 45 s on 16 vCPUs (Intel Xeon)."]}}